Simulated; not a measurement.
{"formula": "Ca3Ga2O6", "space_group": "I4/mmm", "property": "barrier to an ion's migration", "of": {"ion": "Ca", "charge": 2, "mechanism": "vacancy", "path": "the easiest"}, "method": {"name": "r²SCAN in a supercell, on paths from nudged elastic bands in the learned potential PET-MAD", "program": "The DFT code, with UPET 0.3.1 and ASE 3.30 for the paths", "known_error": "For doubly charged ions in crystals without moments we have compared only four barriers with measurements, which plain r²SCAN missed by 0.1 to 0.3 eV, three of them too low."}, "notes": ["The barrier is the least energy, above the lowest form of one isolated vacancy, at which the hops that were found join into an endless path. The energy to make the vacancy, its binding to other defects, and zero-point motion are left out.", "The supercell has 99 atoms and repeats every 11.3 Å, with the crystal's lattice held. The vacancy is made by removing Ca²⁺, against a uniform background charge, so no polaron goes with it.", "The potential's own figures and the size corrections come from structures that the learned potential PET-MAD relaxed and DFT didn't. The potential was trained on r²SCAN, and has no notion of charge.", "Each energy has its own size correction, for the strain between the defect and its periodic copies, which the potential finds in a cell of 198 atoms. The nearest copies lie hardly farther off in the larger cell, so it shows only part of the strain. By a sum over point charges, the charge's interaction with its copies makes the barrier too high by about 0.7 eV divided by the static permittivity, which wasn't calculated.", "An element's sites are numbered in the order in which the structure lists them.", "The search follows a limited number of forms and hops, and can miss a lower path.", "Fixed settings of the search for hops, unless a run says otherwise: BFGS relaxes the defect's forms to 0.015 eV/Å or for 150 steps, whichever comes first. Each hop is first relaxed halfway along, in up to 5 of the roomiest ways past the atoms in between. Only hops that may bear on a barrier, and a few more, get a band, by one of those ways. Another way gets one only if its middle lies below that band's top, so a lower way can be missed. A band starts with 5 to 9 images between its ends, and has springs of 1 eV/Å² and the improved tangent. FIRE moves it to 0.3 eV/Å or for 25 steps, and then, with its top image climbing and looser limits for the others, to 0.04 eV/Å or for 80 steps. A band that passes a resting place is split there. A top image that hasn't settled is then moved on its own, by BFGS. A hop is given up if its ends relax to other places, if over 0.12 eV/Å is left on its top image, or if an atom jumps over 2.2 Å between images. In a larger cell BFGS relaxes each form and saddle to 0.01 eV/Å or for 110 steps, with a saddle kept from moving along its unstable mode, or along its band if none is found. It counts as lost there if its fastest atom's distance to one of its 4 nearest neighbours changes by over 0.3 Å. Any band still running 120 minutes into the search is stopped, and so is any relaxation at 180 minutes.", "Fixed settings of the denser bands in PET-MAD: up to 12 hops that still have no saddle, and may decide the easiest path or the barrier that was asked for, get such bands from two starts, and keep the lower. Those have 7 to 35 images between their ends, whatever number the run has set, and springs of 5 eV/Å². FIRE moves them whole for up to 250 steps, and only then do their top images climb, by BFGS. They are given up 220 minutes into the search, and in this potential the search's other two limits on time are 180 minutes longer than usual.", "Fixed settings of DFT's correction of a hop: it takes up to 10 quasi-Newton steps, which start from the potential's force constants and move no atom over 0.2 Å. They end once the next is predicted to change the energy by under 0.02 eV, or 0.06 after the last that is allowed, and that change is added. A saddle whose first forces reach 0.15 eV/Å (rms) is also tested by a step off it, if any step is left.", "The remaining notes are on the crystal's structure and ground state.", "The gap in r²SCAN is typically 20 to 30% too narrow, by our tests."], "caution": "Some of these results are doubtful; see the notes after them.", "values": {"barrier_eV": 0.49, "path_crosses_the_crystal": "in the ab plane", "hops_calculated_in_DFT": [{"between": "Ca2 and Ca2", "length_Å": 3.77, "direction": "along a", "saddle_above_the_lowest_form_eV": 0.49}], "neighbours_of_the_moving_ion": {"at_the_limiting_saddle": "5 O at 2.26 to 2.32 Å and 2 Ga at 2.90 Å", "nearest_other_atom_there": "Ca at 2.98 Å", "nearest_O_there_had_they_not_moved": "1.88 to 2.51 Å", "nearest_O_when_it_is_on_its_lattice_site": "1 at 2.23 Å"}, "size_correction_in_the_barrier_eV": -0.1, "by_the_learned_potential_alone": {"barrier_eV": 0.46, "energies_along_the_limiting_hop_without_size_correction_eV": [0.02, 0.01, 0.01, 0.01, 0.0, 0.0, 0.01, 0.04, 0.07, 0.11, 0.16, 0.25, 0.4, 0.52, 0.5, 0.45, 0.46, 0.52, 0.56, 0.56, 0.56, 0.52, 0.46, 0.44, 0.49, 0.52, 0.39, 0.23, 0.15, 0.1, 0.06, 0.03, 0.01, 0.0, 0.01, 0.01, 0.02], "limiting_hop_bows_by_Å": 0.6}}, "structure": {"cell": {"a": 3.766, "c": 18.958}, "sites": [["Ca", "2a", 0, 0, 0], ["Ca", "4e", 0, 0, 0.1821], ["Ga", "4e", 0, 0, 0.3977], ["O", "4e", 0, 0, 0.2999], ["O", "8g", 0, 0.5, 0.0818]], "relaxed_in": "r²SCAN", "starting_structure": "a calculated one from the Open Quantum Materials Database"}, "ground_state": {"method": "r²SCAN", "program": "dft", "energy_above_hull_meV_per_atom": 68, "magnetic_order": "none"}, "notes_on_the_results": {"notes": ["In PET-MAD the perfect supercell is slightly unstable: relaxed from small random shifts, its atoms end up to 0.31 Å from their sites, and its energy falls by 1.7 meV per atom, or 0.17 eV in all. The hops are those of the distorted supercell, with one of each kind standing for the rest.", "As the potential relaxes it, without DFT, the vacancy is lowest at Ca2. It is 1.16 eV higher at Ca1.", "In the potential, and before any correction for the cell's size, the limiting hop has a resting place on the way, 0.13 eV below the saddle.", "On the potential's vacancy and saddle, r²SCAN found forces of 0.15 eV/Å (rms). Relaxing them in r²SCAN moved atoms by up to 0.06 Å. That took 1 step for the vacancy and 1 step for the saddle.", "Of 7 candidate hops, the potential has a finished band for 4. The search dropped 3 of the 7 beforehand, for lying over about 5 eV halfway or for sliding to another resting place. With no correction for the cell's size, it has the limiting hop's top at 0.56 eV. The lowest hops that this calculation left to the potential are one from Ca2 to Ca2, of 3.70 Å, with its top at 0.82 eV; one from Ca2 to Ca1, of 3.45 Å along c, at 3.04 eV; one from Ca1 to Ca1, of 3.77 Å along a, at 3.36 eV.", "Joining hops into one network in all three directions takes 3.09 eV, by a calculation that rests partly on structures which only the potential relaxed.", "In the supercell the potential has 0.56 eV for the saddle that limits its own easiest path, and on the same structures, with no atom moved, a second potential, PET-OMat, has 0.58 eV."]}, "run_times": {"this_property": ["The learned potential PET-MAD, relaxations and nudged elastic bands for a vacancy's hops, then single points of the smaller cell in PET-OMat (98 atoms, at least 4 paths, minima and saddles relaxed again with 197 atoms): 50 min on 16 vCPUs (AMD EPYC).", "The learned potential PET-MAD, finite-difference Hessian to precondition DFT's steps, 2 runs (98 atoms): 1.7 to 1.8 min each on 4 vCPUs (AMD EPYC).", "r²SCAN single point, 5 runs (98 atoms, 1 k-point, charged cell): 18 to 49 s each on 4 vCPUs, summing to 3.0 min.", "Together these used 14 vCPU-hours."]}}